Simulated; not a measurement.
{"formula": "Rh3Pt12Zn", "space_group": "P4/mmm", "property": "Bader charges", "method": {"name": "r²SCAN, with Bader's analysis of the density", "program": "our DFT code", "known_error": "In our tests on over 100 crystals, our DFT code's and VASP's mean charges of an element differed by 0.01 e in the median, and by about 0.3 e at most, in perchlorates, where our DFT code's match a calculation with all the electrons."}, "notes": ["Sites are numbered by element in the order of the structure's list, and are given only where an element's atoms differ by 0.05 e or more.", "A Bader charge is not an oxidation state: in a salt it's usually smaller, and in an alloy it also counts how the atoms share the space.", "Our own script averages the atoms' charges, and gives any maximum of the density on a bond between two like atoms of a non-metal or metalloid to those atoms.", "Electrons between the atoms, as in an electride, count as an atom's unless the density has a maximum there.", "The values leave out spin–orbit coupling.", "The remaining notes are on the crystal's structure and ground state.", "The magnetic orders were compared without spin–orbit coupling, which is strong on Rh, and can change which is lowest.", "r²SCAN can give a metal moments that are too large, or that the real one lacks, and can choose the wrong order."], "structure": {"cell": {"a": 3.904, "c": 15.653}, "sites": [["Rh", "1a", 0, 0, 0], ["Rh", "2g", 0, 0, 0.2489], ["Pt", "1c", 0.5, 0.5, 0], ["Pt", "1d", 0.5, 0.5, 0.5], ["Pt", "2h", 0.5, 0.5, 0.2514], ["Pt", "4i", 0, 0.5, 0.1252], ["Pt", "4i", 0, 0.5, 0.3763], ["Zn", "1b", 0, 0, 0.5]], "relaxed_in": "r²SCAN", "starting_structure": "a calculated one from the Alexandria database"}, "values": {"mean_charges_e": {"Rh": 0.29, "Pt": -0.14, "Zn": 0.81}, "charges_of_unlike_sites_e": {"Pt1": -0.08, "Pt2": -0.24, "Pt3": -0.11, "Pt4": -0.09, "Pt5": -0.19}, "mean_basin_volumes_Å3": {"Rh": 13.4, "Pt": 15.7, "Zn": 9.7}}, "ground_state": {"method": "r²SCAN", "program": "our DFT code", "energy_above_hull_meV_per_atom": 12, "magnetic_order": "ferromagnetic"}, "run_times": {"this_property": ["Our DFT code, r²SCAN single point with Bader charges (16 atoms, 1,152 k-points, spin-polarised): 2.4 min on 16 vCPUs (Intel Xeon)."]}}